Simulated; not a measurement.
{"formula": "KCdNpCl6", "space_group": "P-31c", "property": "refractive index and optical absorption", "method": {"name": "r²SCAN+rVV10 by independent particles, moved to HSE06's gap, without excitons, local fields, phonons or spin–orbit coupling", "program": "dft", "known_error": "We have no test on magnets, and in our tests on 54 other crystals with direct gaps over 1.2 eV, it missed the refractive index measured below the gap by 3% on average."}, "notes": ["In a magnet one shift for all transitions is crude, and those within an ion's own shell, which colour many such crystals, are missing. Its magnetic order, with its orbitals, has less symmetry than the given structure, and so adds to any difference between polarisations. Domains, or warmth, would average that part out. With Np, spin–orbit coupling could lower the edge by anything from almost nothing to about 1.2 eV, and no value from this spectrum is corrected for that. If p, d or f levels of Np form a band edge, spin–orbit coupling mixes them, which can brighten a weak or forbidden transition, though not one that parity forbids, and can shrink the spread between polarisations. r²SCAN+rVV10 misplaces the f levels of Np, so the transitions from or to them are unreliable.", "Spin–orbit coupling, which is left out, splits a partly filled f shell, and may change the gap and this spectrum markedly.", "The onsets share the error of HSE06's gap. We have no test on such magnets, and in our tests on four magnetic dioxides of actinides HSE06 missed the measured gap by 0.3 eV on average.", "The remaining notes are on the crystal's structure and ground state.", "A partly filled 5f shell has several states in r²SCAN, and a calculation can end in one that is up to 0.1 eV per atom above the lowest, with another gap and another ranking of the magnetic orders.", "The ground state's moments on neptunium are the spins alone, without the orbital moments that spin–orbit coupling brings. The real moments on neptunium, and their order, may be quite different, or they may vanish.", "r²SCAN puts the filled 5f levels of neptunium too high and the empty ones too low, so the real gap may be much wider than r²SCAN's, as it was by 1.5 to 2 eV in our tests of three dioxides.", "With spin–orbit coupling a gap in r²SCAN+rVV10 is usually too narrow, so it needn't be nearer the real one than the gap without.", "r²SCAN+rVV10 can choose the wrong magnetic order, or give one to a crystal that really has none."], "caution": "Some of these results are doubtful; see the notes after them.", "structure": {"cell": {"a": 6.999, "c": 12.946}, "sites": [["K", "2b", 0, 0, 0], ["Cd", "2c", "1/3", "2/3", 0.25], ["Np", "2d", "2/3", "1/3", 0.25], ["Cl", "12i", 0.0127, 0.3734, 0.1328]], "relaxed_in": "r²SCAN+rVV10", "starting_structure": "a calculated one from the Alexandria database"}, "values": {"refractive_index_at_long_wavelengths": 1.7, "electronic_permittivity": 2.88, "refractive_index_at_589_nm": 1.73, "refractive_index_at_589_nm_by_polarisation": {"across c": 1.74, "along c": 1.7}, "birefringence_at_long_wavelengths": 0.05, "birefringence_at_589_nm": 0.061, "abbe_number": 33, "onset_of_direct_absorption_at_1_per_μm_eV": 3.53, "onset_above_band_gap_eV": 0.11, "onset_of_direct_absorption_at_10_per_μm_eV": 4.25, "direct_absorption_at_589_nm_per_μm": 0, "efficiency_of_an_ideal_solar_cell_0.5_μm_thick_by_direct_absorption_percent": 0.8}, "ground_state": {"method": "r²SCAN+rVV10", "program": "dft", "energy_above_hull_meV_per_atom": 72, "magnetic_order": "ferromagnetic", "kind_of_order_is_decided_in_this_method": false}, "notes_on_the_results": {"notes": ["Every transition is moved up by 1.48 eV, which makes the least direct gap 3.41 eV, as in HSE06. That is also its band gap.", "The transition across r²SCAN+rVV10's least direct gap, at Γ, is forbidden or nearly so: its Kane energy 2|p|²/m is under 0.01 eV. No transition at that point up to 3.0 eV higher has a mean Kane energy of 1 eV.", "Some polarisation reaches 1 per μm at 3.50 eV, and at 4.25 eV all of them do, a spread of 0.76 eV. By axis, it is first reached at 3.51 eV across c and 4.25 eV along c. In between, the strongest absorption falls back to 0.77 per μm, at 3.61 eV.", "Up to 10 eV, the mean ε₂, smoothed by 0.1 eV, has peaks of 0.64 at 4.2 eV, 0.96 at 5.1 eV, 2.1 at 7.3 eV and 3.6 at 8.7 eV.", "The order of its spins splits polarisations that the given structure makes alike, so the spread of the onsets is unsure, and the birefringence may owe something to that order.", "The remaining notes are on the crystal's structure and ground state.", "The magnetic order is undecided, since the lowest states are too close to rank with confidence.", "A distortion to a lower symmetry strains the crystal by up to 1.0% and shifts atoms by up to 0.04 Å, which is averaged out in the structure that is given."]}, "run_times": {"this_property": ["HSE06 single point with band energies, 2 runs (18 atoms, 18 k-points, bands at 7 k-points, spin-polarised): 6.3 to 11 min each on 32 vCPUs (Intel Xeon).", "PBEsol+U single point, 2 runs (18 atoms, 6 k-points, spin-polarised): 14 s to 2.4 min each on 4 vCPUs (Intel Xeon).", "PBEsol+U search for the lowest filling of the orbitals (18 atoms, 6 k-points, spin-polarised, light settings): 2.8 min on 4 vCPUs (Intel Xeon).", "r²SCAN+rVV10 single point with independent-particle optics, with its SCF unconverged (18 atoms, 96 k-points, 120 empty bands, spin-polarised): 7.0 min on 16 vCPUs (Intel Xeon).", "r²SCAN+rVV10 single point with independent-particle optics, 2 runs (18 atoms, 96 k-points, spin-polarised): 20 min (1 k-point for the optics, 59 empty bands) and 68 min (120 empty bands, k·p interpolation between the k-points) on 16 vCPUs (Intel Xeon).", "Together these used 35 vCPU-hours."]}}